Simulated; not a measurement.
{"formula": "SrLaMgIn", "space_group": "F-43m", "property": "relaxed structure and formation energy", "method": {"name": "r²SCAN", "program": "dft", "known_error": "On alloys and other crystals with few anions or none in our tests, it missed measured formation enthalpies by 0.05 eV per atom and volumes by 1.5% on average. Its competing phases and elements may have used any of our builds. Put on one zero, their energies agreed within 0.13 meV per atom in nine of ten, but about one magnetic run in fifty ended in another state."}, "notes": ["A learned potential took the relaxation's first steps, and DFT finished it. No distortion of lower symmetry was looked for, except any that an order of spins or orbitals brings, so the crystal may be unstable against one.", "The hull is built from a list of measured and predicted phases of these elements, in the same method. Most of those were relaxed by a learned potential and then loosely by DFT, which in a few left the potential's cell as it was.", "The states at the Fermi level are averaged over about 0.1 eV.", "Our list of phases has no other structure of this formula, so none was compared."], "structure": {"cell": {"a": 8.05}, "sites": [["Sr", "4a", 0, 0, 0], ["La", "4b", 0.5, 0.5, 0.5], ["Mg", "4c", 0.25, 0.25, 0.25], ["In", "4d", 0.75, 0.75, 0.75]], "relaxed_in": "r²SCAN", "before_relaxation": {"source": "a calculated one from the Alexandria database", "space_group": "F-43m", "cell": {"a": 8.047}, "sites": [["Sr", "4a", 0, 0, 0], ["La", "4b", 0.5, 0.5, 0.5], ["Mg", "4c", 0.25, 0.25, 0.25], ["In", "4d", 0.75, 0.75, 0.75]]}}, "values": {"formation_energy_eV_per_atom": -0.358, "energy_above_hull_meV_per_atom": 55, "cohesive_energy_eV_per_atom": 2.82, "band_gap_eV": 0.0, "states_at_fermi_level_per_eV_per_atom": 0.55, "unenhanced_sommerfeld_coefficient_mJ_per_K2_per_mol_of_atoms": 1.3, "density_g_per_cm3": 4.66, "volume_Å3_per_atom": 32.6, "magnetic_order": "none", "dimensions_of_bonding": 3, "is_polar": false, "nearest_neighbours_Å": {"La–Mg": 3.49, "Sr–In": 3.49, "Sr–Mg": 3.49}, "neighbours": {"Sr": "4 Mg at 3.49 Å, 4 In at 3.49 Å and 6 La at 4.03 Å", "La": "4 Mg at 3.49 Å, 4 In at 3.49 Å and 6 Sr at 4.03 Å", "Mg": "4 La at 3.49 Å and 4 Sr at 3.49 Å", "In": "4 Sr at 3.49 Å and 4 La at 3.49 Å"}, "lowest_mixture_of_other_formulas": [{"formula": "SrLaIn", "space_group": "Pnma", "share_of_atoms": 0.5, "formation_energy_eV_per_atom": -0.5, "structure_is_from": "OQMD"}, {"formula": "LaMgIn", "space_group": "P-62m", "share_of_atoms": 0.25, "formation_energy_eV_per_atom": -0.542, "structure_is_by_analogy": true}, {"formula": "SrMg2", "space_group": "P6_3/mmc", "share_of_atoms": 0.25, "formation_energy_eV_per_atom": -0.111, "structure_is_from": "the Materials Project"}], "energy_above_that_mixture_meV_per_atom": 55}, "notes_on_the_results": {"notes": ["The formation energy is relative to fcc Sr (ferromagnetic in r²SCAN, unlike the real metal; the moments lower that metal by about 8 meV per Sr atom), double hcp La, hcp Mg and tetragonal In.", "No lower state came from starting with parallel or opposed spins."]}, "run_times": {"relaxation_and_ground_state": ["The learned potential PET-MAD, first guess at the structure, which DFT may not use (4 atoms): 13 s on 4 vCPUs (AMD EPYC).", "r²SCAN single point, 6 runs: from 5 s (4 atoms, 6×6×6 k-mesh, light settings) to 13 s (8 atoms, 108 k-points, spin-polarised, light settings) on 4 vCPUs (AMD EPYC), summing to 56 s.", "r²SCAN relaxation, 2 runs (4 atoms, 4 steps): 9 s (7×7×7 k-mesh) and 17 s (12×12×12 k-mesh) on 4 vCPUs (AMD EPYC).", "r²SCAN single point with band energies (4 atoms, 7×7×7 k-mesh, bands at 72 k-points): 10 s on 4 vCPUs (AMD EPYC).", "Together these used 7.0 vCPU-minutes."]}}